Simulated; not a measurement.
{"material": "amorphous SiO₂/largely crystalline HfO₂ with an oxide layer of 50% Lu and 50% Ti", "family": "dipole layers between amorphous silica and largely crystalline hafnia", "design": {"dopant": "Lu", "codopant": "Ti", "share": 50}, "added_cations_1e14_per_cm2": {"Lu": 3.63, "Ti": 3.63}, "method": "Learned potentials made this structure. NEP89 quenched the two films, and PET-MAD relaxed them, and then, with every mass set to 25 u, melted the middle of the stack at 5000 K, held it at 3200 K for 4.5 ps, cooled it to 1400 K in 9 ps and then to 100 K, and relaxed it. r²SCAN at 500 eV (PAW, Γ point, dipole correction) then relaxed it for up to 12 steps, towards 0.12 eV/Å. Atoms tagged 0 stayed where the potentials put them, and those tagged 2 moved as one body. The undoped stacks' and crystalline oxides' values were calculated beforehand in the DFT code, with the same PAW files. A threshold shift is the vacuum step of a blank, which is the same stack with a layer of HfO₂, less this stack's.", "check_against_measurements": "This method missed its check: for six elements, differences between mean shifts were 0.32 V off, where 0.25 was allowed and predicting no change gives 0.44. That supports a large change's direction, and not its size. The other quantities are unchecked. No measured shift was compared for Lu. Measured with Ti alone, in other stacks: about +0.25 V for 1 nm of its oxide (Maeng et al., Applied Physics Letters 96, 082905, 2010).", "limits": "There is no silicon channel, gate metal or fixed charge, and the layer was put at the interface by hand. The potentials have no explicit long-range electrostatics. PET-MAD's energies favour large dipoles more than r²SCAN's do, so it probably exaggerates differences between layers. The slab's free faces can set its gap. The melt's height is fixed by an assumed volume for each oxide, which the added thickness mostly repeats.", "note": "This is one small glass. Its step scatters from glass to glass by 0.6 to 1.2 V, depending on the layer, so only the mean of many is a prediction. A state's shares are as the DFT code divides it among the atoms, and another division would give other shares.", "zero_of_the_shifts": "The blank only adds HfO₂ to HfO₂, which should shift nothing, yet its vacuum step lies 0.26 ± 0.05 V from that of the stack with no layer, for an unknown cause. So the zero of these shifts is unsure by about that much, and those from the blank were mostly more negative than the measured ones. This layer's mean shift is negative from the blank and positive from the stack with no layer, so the calculation doesn't show which way it moves a threshold.", "threshold_shift_of_all_cells_V": {"mean": -0.128, "standard_error": 0.069, "cells": 127, "mean_from_the_stack_with_no_layer": 0.135}, "r2SCAN": {"vacuum_step_hafnia_less_silica_eV": -1.154, "slab_gap_eV": 3.33, "highest_filled_state_shares": {"O": 0.88, "Si": 0.0, "Hf": 0.01, "Ti": 0.01, "Lu": 0.1}, "lowest_empty_state_shares": {"O": 0.21, "Si": 0.0, "Hf": 0.02, "Ti": 0.76, "Lu": 0.01}, "threshold_shift_V": -0.434, "largest_force_left_eV_per_angstrom": 0.083, "dopants": {"Lu": {"effective_coordination_number": 5.16, "oxygen_bond_angstrom": 2.2, "share_of_its_oxygens_on_Si": 0.27, "share_of_its_oxygens_on_Hf": 0.47}, "Ti": {"effective_coordination_number": 4.13, "oxygen_bond_angstrom": 1.856, "share_of_its_oxygens_on_Si": 0.4, "share_of_its_oxygens_on_Hf": 0.27}}, "Si_O_Si_bridges": 43, "oxygens_on_one_Si": 10, "O_O_bonds": 0}, "structure_from_the_learned_potentials": {"cell_angstrom": [10.5, 10.5, 29.0], "elements": "O Si O O Si O O O O O O O Si Si O O Si Si O O Si O O O O O O Si Si O Si Si O Si Si Si O Si O O O Si Si O O O O O Si Si O O Si Si O O O O O O Si O O O O Si O O O O Si O O O O Hf O O Hf O O O O O O O Hf O O O O O O Hf O O O O Hf O O O Hf Hf O O Hf Hf O O O O O O O O Hf O Hf O Hf Hf O Hf O Hf O Hf O Hf Hf O Hf O O Hf O Hf Hf O O Hf O Hf Ti O O O Lu Lu Ti O O Lu O O O O Lu Ti O O Ti O O O", "tags": "1110101000100111000001001001111110110001010111110001001000010100101100101222221122111122212121221122121111222111111212221222212121112121222112111111111111111111111111", "positions_angstrom": [[2.204, 7.876, 10.129], [1.206, 0.687, 11.769], [9.72, 3.69, 9.872], [10.174, 3.996, 5.285], [3.764, 4.59, 14.931], [6.128, 1.006, 5.763], [5.545, 1.347, 10.2], [4.032, 7.667, 8.386], [0.287, 7.834, 7.601], [8.171, 8.088, 7.95], [3.312, 3.038, 14.766], [9.475, 1.37, 5.676], [5.433, 10.312, 6.657], [3.429, 4.429, 9.674], [9.713, 8.644, 9.958], [0.128, 1.39, 10.726], [9.619, 8.668, 8.35], [2.504, 10.096, 6.918], [2.319, 4.42, 5.663], [2.261, 8.677, 6.116], [0.765, 8.012, 6.056], [6.807, 7.307, 9.941], [1.303, 0.606, 6.546], [10.314, 9.224, 5.445], [6.77, 9.579, 11.56], [5.412, 8.695, 6.339], [7.575, 3.194, 5.587], [1.535, 6.691, 15.802], [4.137, 1.65, 11.063], [3.518, 2.947, 10.312], [5.959, 8.289, 10.97], [9.225, 2.186, 10.431], [0.373, 6.869, 11.481], [4.936, 7.294, 7.082], [4.404, 5.966, 12.15], [1.855, 6.544, 10.961], [6.409, 2.52, 7.889], [6.594, 1.3, 8.95], [6.242, 6.45, 7.529], [2.027, 5.207, 10.034], [8.523, 5.543, 8.509], [10.266, 8.407, 11.47], [10.264, 0.127, 6.33], [8.14, 1.373, 9.431], [2.849, 6.436, 12.228], [0.066, 6.987, 15.166], [4.533, 5.224, 10.651], [5.426, 7.225, 12.111], [9.132, 2.937, 5.993], [0.816, 5.0, 5.917], [6.099, 10.469, 8.14], [0.814, 9.598, 11.808], [6.217, 2.586, 6.264], [9.75, 4.507, 8.382], [2.416, 8.029, 15.524], [9.269, 3.171, 7.597], [0.504, 5.069, 7.515], [4.152, 6.164, 6.205], [0.719, 6.55, 5.353], [4.596, 9.035, 10.371], [3.755, 4.588, 6.436], [2.369, 5.421, 15.21], [2.544, 9.824, 8.511], [3.454, 4.271, 8.0], [9.183, 8.333, 12.664], [7.463, 6.754, 8.522], [4.566, 5.117, 13.548], [1.159, 1.334, 13.231], [3.888, 0.28, 6.516], [4.923, 3.544, 5.937], [3.349, 8.699, 9.393], [9.679, 10.195, 7.793], [3.882, 2.471, 18.077], [2.747, 2.468, 21.695], [0.021, 2.459, 21.89], [4.151, 7.709, 22.185], [2.779, 0.711, 23.646], [8.031, 0.711, 23.647], [10.081, 4.038, 18.059], [3.924, 6.014, 18.222], [0.015, 5.956, 21.894], [8.025, 4.21, 23.661], [1.054, 2.526, 17.752], [9.155, 7.75, 20.062], [7.897, 6.23, 14.29], [3.909, 0.646, 19.989], [9.398, 4.206, 22.186], [2.775, 4.208, 23.656], [0.34, 0.704, 23.705], [1.346, 7.688, 19.814], [2.738, 5.954, 21.698], [3.008, 0.481, 15.738], [7.988, 5.954, 21.7], [7.792, 5.938, 19.57], [7.998, 2.47, 21.7], [0.022, 9.454, 21.886], [6.178, 0.691, 16.416], [3.814, 4.205, 20.023], [1.489, 2.459, 23.278], [8.028, 7.707, 23.651], [3.895, 7.839, 20.003], [5.586, 7.714, 23.715], [5.227, 7.638, 18.372], [10.413, 0.64, 18.167], [6.378, 2.61, 18.021], [9.106, 4.121, 19.922], [4.151, 4.21, 22.185], [6.74, 2.462, 23.282], [5.268, 9.459, 21.893], [6.512, 5.876, 17.872], [9.153, 0.631, 20.035], [6.66, 7.64, 19.812], [9.307, 6.021, 18.182], [3.882, 9.518, 17.915], [4.986, 1.616, 12.486], [0.336, 7.707, 23.71], [5.084, 4.252, 18.331], [5.591, 0.71, 23.708], [9.403, 7.705, 22.182], [5.584, 4.21, 23.714], [7.814, 9.457, 19.597], [4.157, 0.712, 22.182], [2.776, 7.707, 23.653], [6.735, 5.959, 23.285], [5.272, 2.463, 21.892], [7.668, 2.491, 19.657], [5.264, 5.962, 21.899], [2.527, 9.532, 19.546], [2.746, 9.458, 21.697], [2.493, 6.004, 19.589], [10.412, 7.792, 18.399], [8.975, 2.241, 18.139], [1.488, 9.454, 23.278], [1.28, 6.464, 17.419], [7.998, 9.457, 21.698], [2.407, 2.568, 19.451], [0.334, 4.206, 23.712], [9.408, 0.706, 22.18], [6.738, 9.459, 23.28], [1.389, 0.803, 19.664], [9.145, 9.412, 18.069], [1.484, 5.954, 23.282], [5.205, 7.963, 16.338], [5.235, 0.81, 18.335], [6.895, 0.842, 12.225], [6.434, 9.382, 18.008], [6.623, 3.063, 15.011], [7.123, 0.704, 13.922], [8.103, 1.95, 16.014], [7.054, 4.976, 15.715], [6.404, 9.346, 15.904], [4.962, 9.744, 14.725], [6.605, 0.714, 19.79], [1.464, 1.766, 15.222], [2.796, 0.732, 11.211], [1.156, 9.441, 17.975], [1.3, 4.393, 19.397], [4.832, 4.682, 16.163], [5.031, 1.592, 14.692], [8.983, 7.572, 14.33], [10.136, 0.997, 16.133], [6.549, 4.28, 19.859], [3.601, 9.283, 15.947], [8.928, 4.006, 16.362], [8.008, 8.75, 15.384], [8.268, 2.068, 11.772]]}, "structure_after_r2SCAN": {"cell_angstrom": [10.5, 10.5, 29.0], "elements": "O Si O O Si O O O O O O O Si Si O O Si Si O O Si O O O O O O Si Si O Si Si O Si Si Si O Si O O O Si Si O O O O O Si Si O O Si Si O O O O O O Si O O O O Si O O O O Si O O O O Hf O O Hf O O O O O O O Hf O O O O O O Hf O O O O Hf O O O Hf Hf O O Hf Hf O O O O O O O O Hf O Hf O Hf Hf O Hf O Hf O Hf O Hf Hf O Hf O O Hf O Hf Hf O O Hf O Hf Ti O O O Lu Lu Ti O O Lu O O O O Lu Ti O O Ti O O O", "tags": "1110101000100111000001001001111110110001010111110001001000010100101100101222221122111122212121221122121111222111111212221222212121112121222112111111111111111111111111", "positions_angstrom": [[2.16, 7.882, 10.065], [1.214, 0.718, 11.621], [9.721, 3.702, 9.871], [10.174, 3.996, 5.285], [3.652, 4.682, 14.648], [6.128, 1.006, 5.763], [5.495, 1.386, 10.115], [4.032, 7.667, 8.386], [0.287, 7.834, 7.601], [8.171, 8.088, 7.95], [3.134, 3.172, 14.418], [9.475, 1.37, 5.676], [5.433, 10.312, 6.657], [3.409, 4.486, 9.649], [9.731, 8.656, 9.94], [0.132, 1.35, 10.55], [9.619, 8.668, 8.35], [2.504, 10.096, 6.918], [2.319, 4.42, 5.663], [2.261, 8.677, 6.116], [0.765, 8.012, 6.056], [6.807, 7.332, 9.922], [1.303, 0.606, 6.546], [10.314, 9.224, 5.445], [6.787, 9.653, 11.428], [5.412, 8.695, 6.339], [7.575, 3.194, 5.587], [1.461, 6.828, 15.482], [4.133, 1.689, 10.991], [3.525, 3.044, 10.359], [5.964, 8.348, 10.904], [9.24, 2.186, 10.394], [0.37, 6.919, 11.517], [4.936, 7.294, 7.082], [4.428, 6.071, 12.019], [1.83, 6.58, 10.939], [6.409, 2.52, 7.889], [6.594, 1.3, 8.95], [6.242, 6.45, 7.529], [1.993, 5.226, 10.036], [8.523, 5.543, 8.509], [10.293, 8.467, 11.438], [10.264, 0.127, 6.33], [8.126, 1.376, 9.437], [2.879, 6.529, 12.158], [-0.062, 7.006, 14.96], [4.532, 5.355, 10.52], [5.454, 7.317, 12.074], [9.132, 2.937, 5.993], [0.816, 5.0, 5.917], [6.099, 10.469, 8.14], [0.876, 9.627, 11.747], [6.217, 2.586, 6.264], [9.75, 4.507, 8.382], [2.252, 8.18, 15.063], [9.269, 3.171, 7.597], [0.504, 5.069, 7.515], [4.152, 6.164, 6.205], [0.719, 6.55, 5.353], [4.576, 9.062, 10.348], [3.755, 4.588, 6.436], [2.305, 5.562, 14.916], [2.544, 9.824, 8.511], [3.454, 4.271, 8.0], [9.144, 8.508, 12.556], [7.463, 6.754, 8.522], [4.605, 5.175, 13.373], [1.106, 1.465, 13.016], [3.888, 0.28, 6.516], [4.923, 3.544, 5.937], [3.335, 8.7, 9.378], [9.679, 10.195, 7.793], [3.722, 2.572, 17.671], [2.548, 2.583, 21.251], [-0.178, 2.574, 21.446], [3.952, 7.824, 21.741], [2.58, 0.826, 23.202], [7.832, 0.826, 23.202], [9.912, 4.128, 17.621], [3.805, 6.118, 17.806], [-0.184, 6.071, 21.45], [7.826, 4.325, 23.216], [0.911, 2.654, 17.272], [8.97, 7.851, 19.613], [7.845, 6.196, 13.823], [3.726, 0.747, 19.568], [9.199, 4.321, 21.741], [2.576, 4.323, 23.211], [0.142, 0.819, 23.26], [1.153, 7.819, 19.427], [2.54, 6.068, 21.254], [2.911, 0.646, 15.463], [7.79, 6.069, 21.256], [7.647, 6.055, 19.114], [7.799, 2.585, 21.255], [-0.177, 9.569, 21.442], [6.038, 0.805, 16.077], [3.621, 4.321, 19.595], [1.29, 2.574, 22.833], [7.829, 7.822, 23.206], [3.712, 7.952, 19.555], [5.388, 7.829, 23.271], [5.07, 7.742, 17.94], [10.232, 0.72, 17.77], [6.209, 2.709, 17.631], [8.935, 4.228, 19.477], [3.952, 4.325, 21.74], [6.541, 2.577, 22.838], [5.069, 9.574, 21.449], [6.39, 5.989, 17.428], [8.971, 0.742, 19.605], [6.481, 7.736, 19.388], [9.207, 6.12, 17.74], [3.734, 9.608, 17.502], [5.016, 1.63, 12.38], [0.138, 7.822, 23.266], [4.943, 4.354, 17.96], [5.392, 0.825, 23.263], [9.204, 7.82, 21.738], [5.385, 4.325, 23.27], [7.633, 9.555, 19.164], [3.958, 0.827, 21.737], [2.577, 7.822, 23.208], [6.536, 6.074, 22.841], [5.073, 2.578, 21.448], [7.503, 2.593, 19.224], [5.066, 6.077, 21.455], [2.353, 9.637, 19.114], [2.547, 9.572, 21.253], [2.317, 6.14, 19.121], [10.256, 7.904, 17.981], [8.821, 2.333, 17.717], [1.289, 9.569, 22.833], [1.278, 6.652, 17.108], [7.799, 9.572, 21.254], [2.234, 2.7, 19.014], [0.135, 4.321, 23.267], [9.209, 0.821, 21.736], [6.539, 9.574, 22.835], [1.218, 0.936, 19.218], [8.986, 9.522, 17.657], [1.285, 6.069, 22.837], [5.029, 8.109, 15.892], [5.056, 0.911, 17.951], [6.934, 0.851, 12.183], [6.286, 9.471, 17.583], [6.501, 3.1, 14.564], [7.21, 0.54, 13.856], [7.979, 1.997, 15.594], [6.906, 5.022, 15.262], [6.284, 9.474, 15.489], [4.81, 9.919, 14.322], [6.432, 0.811, 19.379], [1.327, 1.921, 15.01], [2.804, 0.76, 11.094], [1.001, 9.549, 17.552], [1.131, 4.509, 18.937], [4.719, 4.67, 15.865], [4.804, 1.723, 14.492], [8.867, 7.559, 14.095], [9.979, 1.042, 15.748], [6.396, 4.407, 19.452], [3.471, 9.404, 15.532], [8.772, 4.084, 15.928], [7.834, 8.615, 15.186], [8.328, 2.059, 11.768]]}, "run_times": ["melt and quench of 2 cells with the learned potential PET-MAD, 64 runs (166 atoms): 2,174 to 5,168 s each on 4 vCPUs (AMD EPYC, Intel Xeon).", "r²SCAN relaxation, 128 runs (166 atoms): 127 to 1,199 s each on 16 vCPUs (AMD EPYC, Intel Xeon).", "HSE06 single point, 3 runs (166 atoms): 508 to 997 s each on 16 vCPUs (AMD EPYC, Intel Xeon)."]}